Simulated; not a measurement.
{"formula": "CaAu4In2Al", "space_group": "R-3m", "property": "electric field gradients and quadrupole couplings", "method": {"name": "r²SCAN", "program": "dft", "known_error": "These runs use's own PAW data, which differ from the ground state's."}, "notes": ["The gradients are for atoms at rest. Vzz is the tensor's principal value of largest size. A coupling is the size of eQVzz/h, for the isotope's tabulated quadrupole moment Q (Stone, IAEA, INDC(NDS)-0833, 2021). A site's number counts its element's sites in the structure's order.", "Spin–orbit coupling is left out, which can move the gradients at and beside Au and In. In our tests it moved some heavy elements' by next to nothing, and Bi's in Bi₂Se₃ by over half."], "caution": "Some of these results are doubtful; see the notes after them.", "structure": {"cell": {"a": 4.626, "c": 26.952}, "sites": [["Ca", "3a", 0, 0, 0], ["Au", "6c", 0, 0, 0.1436], ["Au", "6c", 0, 0, 0.3982], ["In", "6c", 0, 0, 0.252], ["Al", "3b", 0, 0, 0.5]], "relaxed_in": "r²SCAN", "starting_structure": "a calculated one from the Alexandria database"}, "values": {"sites": {"Ca": {"Vzz_1e21_V_per_m2": 0.37, "asymmetry": 0.0, "isotope": "43Ca", "quadrupole_coupling_size_MHz": 0.363, "highest_NQR_line_MHz": 0.078}, "Au1": {"Vzz_1e21_V_per_m2": 6.5, "asymmetry": 0.0, "Vzz_axis": "along c (towards a neighbouring In)", "isotope": "197Au", "quadrupole_coupling_size_MHz": 86.0, "highest_NQR_line_MHz": 43.0}, "Au2": {"Vzz_1e21_V_per_m2": 15.6, "asymmetry": 0.0, "Vzz_axis": "along c (towards a neighbouring Al)", "isotope": "197Au", "quadrupole_coupling_size_MHz": 207, "highest_NQR_line_MHz": 103}, "In": {"Vzz_1e21_V_per_m2": 8.91, "asymmetry": 0.0, "isotope": "115In", "quadrupole_coupling_size_MHz": 166, "highest_NQR_line_MHz": 27.7}, "Al": {"Vzz_1e21_V_per_m2": 1.36, "asymmetry": 0.0, "isotope": "27Al", "quadrupole_coupling_size_MHz": 4.83, "highest_NQR_line_MHz": 1.45}}}, "ground_state": {"method": "r²SCAN", "program": "dft", "energy_above_hull_meV_per_atom": 108, "magnetic_order": "none"}, "notes_on_the_results": {"notes": ["By Löwdin's projections in the DFT code, Au1's d orbitals hold 9.65 electrons, and dxy + dx²−y² − (dxz + dyz)/2 − dz² is −0.04, with z along the axis of Vzz; Au2's d orbitals hold 9.66 electrons, and dxy + dx²−y² − (dxz + dyz)/2 − dz² is −0.01, with z along the axis of Vzz. These counts move charge from anions to cations, so they compare only between sites with like neighbours, and to about 0.03 electron. A positive imbalance makes Vzz more positive, but uneven p orbitals, which aren't counted, often outweigh it.", "The gradient at Au1 and Au2 is less sure than the known error says. Those of linear gold(I) were 11 to 38% too small, and those of square-planar gold(III) up to 1.9 mm/s off, most of all where the measured one is near zero.", "At Ca, In and Al, a coarser mesh of k-points may change the gradient by up to a quarter, or by 0.04 × 10²¹ V/m² where it is small."]}, "run_times": {"this_property": ["r²SCAN single point with electric field gradients (8 atoms, 2,700 k-points): 1.7 min on 4 vCPUs (Intel Xeon).", "r²SCAN single point with electric field gradients on a coarser k-mesh as a check (8 atoms, 1,323 k-points): 43 s on 4 vCPUs (Intel Xeon).", "r²SCAN single point (8 atoms, 578 k-points): 45 s on 4 vCPUs (Intel Xeon).", "Together these used 13 vCPU-minutes."]}}